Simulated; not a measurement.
{"formula": "CaAu8Ga2", "space_group": "C2/m", "property": "orbital make-up of the electronic states", "method": {"name": "r²SCAN, with Löwdin's projections of the states", "program": "our DFT code", "known_error": "In our tests on 61 crystals, our DFT code and VASP agreed within 0.05 eV on a centre and 1 point on a share nine times in ten, but another choice of orbitals often changes a share by 10 to 60% of itself, and typically moves a centre by 0.1 eV, or by 0.3 for an early metal's d and 0.7 for a metal's p."}, "notes": ["Our DFT code projects the states on free atoms' orbitals, made orthogonal by Löwdin's method, and our own script averages over energy, so counts and shares are approximate.", "A shell's centre is the mean energy of the middle 80% of its filled states, over all its element's atoms, and its marks are the means around their 10% and 90% points. Its count includes its share of the bonds, so a formally empty shell has one too.", "Energies are from the Fermi level, and states are counted down to −12 eV, or −17 for Ga 4s and Ga 4p. A shell may have gaps between its marks, so its centre is a mean and needn't be a level. Weight in a distant band can pull a mark far out, and the centre too.", "Densities of states are of both spins, and are converged to about 5%, except beside narrow peaks and in dips. Those at the Fermi level are averaged over about 0.1 eV, so beside a steep edge they take in its tail.", "The empty d shell of Ca is projected on for the shares, and not for the counts.", "The d shell of Ca is wide enough to take in part of the neighbours' states, so its weight at the Fermi level can be too high.", "These states are calculated without spin–orbit coupling, which would split Au 5d."], "caution": "Some of these results are doubtful; see the notes after them.", "values": {"filled_shells": {"Au 5d": {"electrons_per_atom": 9.7, "centre_eV": -4.85, "lower_mark_eV": -6.5, "upper_mark_eV": -3.2}, "Ga 4s": {"electrons_per_atom": 1.4, "centre_eV": -6.86, "lower_mark_eV": -9.8, "upper_mark_eV": -1.3}, "Ga 4p": {"electrons_per_atom": 2.5, "centre_eV": -4.36, "lower_mark_eV": -7.7, "upper_mark_eV": -0.7}}, "states_at_the_fermi_level_per_eV_per_atom": 0.25, "mean_states_per_eV_per_atom_in_ranges_from_the_fermi_level": {"−1.5 to 0 eV": 0.25, "−0.3 to 0 eV": 0.25, "0 to 0.3 eV": 0.26, "0 to 1.5 eV": 0.34}, "shares_at_the_fermi_level_percent": {"Ga 4p": 23, "Au 5d": 20, "Ga 4s": 8, "Ca 3d": 7, "the rest": 42}, "states_at_the_fermi_level_per_eV_per_atom_of_its_element": {"Ca 3d": 0.2, "Au 5d": 0.071, "Ga 4s": 0.12, "Ga 4p": 0.32}}, "structure": {"cell": {"a": 16.565, "b": 3.646, "c": 7.285, "beta": 113.07}, "sites": [["Ca", "2a", 0, 0, 0], ["Au", "4i", 0.0935, 0, 0.452], ["Au", "4i", 0.1747, 0, 0.9624], ["Au", "4i", 0.331, 0, 0.7308], ["Au", "4i", 0.4525, 0, 0.2802], ["Ga", "4i", 0.2967, 0, 0.322]], "relaxed_in": "r²SCAN", "starting_structure": "a calculated one from the Alexandria database"}, "ground_state": {"method": "r²SCAN", "program": "our DFT code", "energy_above_hull_meV_per_atom": 70, "magnetic_order": "none"}, "notes_on_the_results": {"notes": ["Within 1.5 eV of the Fermi level the density of states, per eV and atom and averaged over about 0.1 eV, is highest (0.41) at +1.00 eV. Within 1.5 eV of the Fermi level it is lowest (0.23) at −0.40 eV.", "The rest of the states lies in shells that aren't named, such as most elements' outer s, or in no orbital, as between the atoms. At the Fermi level it is so large that the named shells are a poor description. Most metals' empty p shells aren't projected on, so their neighbours' counts and shares take in part of that weight.", "The remaining notes are on the crystal's structure and ground state.", "Started from a learned potential's guess instead, DFT relaxes the crystal into another form, with space group C2/m and 18.76 Å³ per atom, which is 35 meV per atom lower, and which the energy above the hull doesn't count."]}, "run_times": {"this_property": ["Our DFT code, r²SCAN single point with density of states, 2 runs (11 atoms, 600 k-points, 3,610-point k-mesh for the density of states): 2.5 to 4.8 min each on 16 vCPUs (Intel Xeon).", "Of these, the runs added for the analysis of the shells (methods run: r²SCAN) used 41 vCPU-minutes.", "Of these, the runs added for the analysis of the Fermi level (methods run: r²SCAN) used 76 vCPU-minutes.", "A calculation may also rest on runs that weren't added for it."]}}